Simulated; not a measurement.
{"formula": "C22H34CoN2O20Zn", "space_group": "P-1", "property": "Bader charges", "method": {"name": "r²SCAN+U+rVV10 (U = 2.3 eV on Co), with Bader's analysis of the density", "program": "our DFT code", "known_error": "In our tests on over 100 crystals, our DFT code's and VASP's mean charges of an element differed by 0.01 e in the median, and by about 0.3 e at most, in perchlorates, where our DFT code's match a calculation with all the electrons."}, "notes": ["Sites are numbered by element in the order of the structure's list, and are given only where an element's atoms differ by 0.05 e or more.", "A Bader charge is not an oxidation state: in a salt it's usually smaller, and in an alloy it also counts how the atoms share the space.", "Our own script averages the atoms' charges, and gives any maximum of the density on a bond between two like atoms of a non-metal or metalloid to those atoms.", "The remaining notes are on the crystal's structure and ground state.", "In our tests on oxides, the gap in r²SCAN with a U missed measured ones by 0.5 eV on average, and was about as often too wide as too narrow.", "r²SCAN+U+rVV10 can choose the wrong magnetic order, or give one to a crystal that really has none."], "caution": "The crystal's structure or ground state is in some doubt; see the notes after the results.", "values": {"mean_charges_e": {"N": -1.14, "H": 0.4, "Zn": 1.45, "Co": 1.43, "C": 0.51, "O": -1.27}, "charges_of_unlike_sites_e": {"H1": 0.53, "H2": 0.09, "H3": 0.09, "H4": 0.09, "H5": 0.52, "H6": 0.1, "H7": 0.65, "H8": 0.08, "H9": 0.65, "H10": 0.65, "H11": 0.65, "H12": 0.65, "H13": 0.65, "H14": 0.1, "H15": 0.08, "H16": 0.63, "H17": 0.62, "C1": 0.29, "C2": 0.29, "C3": 1.66, "C4": -0.01, "C5": 0.0, "C6": 1.72, "C7": -0.01, "C8": -0.02, "C9": -0.02, "C10": -0.02, "C11": 1.72}, "mean_basin_volumes_Å3": {"N": 10.3, "H": 3.5, "Zn": 8.7, "Co": 10.6, "C": 8.1, "O": 16.9}}, "structure": {"cell": {"a": 7.009, "b": 10.473, "c": 10.41, "alpha": 111.1, "beta": 90.11, "gamma": 102.24}, "sites": [["N", "2i", 0.0189, 0.0188, 0.6435], ["H", "2i", 0.0404, 1.0059, 0.2745], ["H", "2i", 0.0883, 0.1899, 0.4916], ["H", "2i", 0.0857, 0.3238, 0.8329], ["H", "2i", 0.1346, 0.8215, 0.3277], ["H", "2i", 0.156, 0.0893, 0.6787], ["H", "2i", 0.1583, 0.85, 0.5763], ["H", "2i", 0.1632, 0.8074, 0.7957], ["H", "2i", 0.2633, 0.9942, 0.4335], ["H", "2i", 0.2635, 0.4049, 0.3325], ["H", "2i", 0.2676, 0.146, 0.1817], ["H", "2i", 0.2895, 0.9653, 0.8325], ["H", "2i", 0.3189, 0.398, 0.4757], ["H", "2i", 0.3255, -0.0036, 0.1524], ["H", "2i", 0.33, 0.7644, 0.9448], ["H", "2i", 0.4095, 0.5604, 0.2243], ["H", "2i", 0.4377, 0.2701, 0.5904], ["H", "2i", 0.4281, 0.6317, 0.4734], ["Zn", "1a", 0, 0, 0], ["Co", "1g", 0, 0.5, 0.5], ["C", "2i", 0.05, 0.8885, 0.5341], ["C", "2i", 0.1215, 0.919, 0.4091], ["C", "2i", 0.1201, 0.5301, 0.7358], ["C", "2i", 0.1664, 0.423, 0.9066], ["C", "2i", 0.1977, 0.5426, 0.8736], ["C", "2i", 0.207, 0.2975, 0.064], ["C", "2i", 0.2392, 0.4292, 0.0335], ["C", "2i", 0.3019, 0.6705, 0.9694], ["C", "2i", 0.346, 0.5566, 0.1278], ["C", "2i", 0.3771, 0.6779, 0.0966], ["C", "2i", 0.4937, 0.1867, 0.8082], ["O", "2i", 0.0239, 0.4125, 0.6524], ["O", "2i", 0.1095, 0.1863, 0.9725], ["O", "2i", 0.1505, 0.6359, 0.6993], ["O", "2i", 0.161, 0.9074, 0.8389], ["O", "2i", 0.216, 0.0441, 0.1622], ["O", "2i", 0.2599, 0.4541, 0.4338], ["O", "2i", 0.2807, 0.304, 0.1778], ["O", "2i", 0.3893, 0.1895, 0.7105], ["O", "2i", 0.4499, 0.2974, 0.5095], ["O", "2i", 0.4913, 0.0773, 0.8337]], "relaxed_in": "r²SCAN+U+rVV10 (U = 2.3 eV on Co)", "starting_structure": "a measured one from the Crystallography Open Database"}, "ground_state": {"method": "r²SCAN+U+rVV10", "program": "our DFT code", "energy_above_hull_meV_per_atom": 106, "magnetic_order": "ferromagnetic", "kind_of_order_is_decided_in_this_method": false}, "notes_on_the_results": {"notes": ["The basins leave out 3% of the cell, where the density is under 0.001 electrons per bohr³.", "The remaining notes are on the crystal's structure and ground state.", "Its volume ends 5% smaller than in the measured structure from which it began. The calculation leaves out thermal and zero-point expansion.", "The magnetic order is undecided, since the lowest states are too close to rank with confidence. The spins lie 7.0 Å or more apart and hardly couple, so they would be paramagnetic at all but the lowest temperatures."]}, "run_times": {"this_property": ["Our DFT code, r²SCAN+U+rVV10 single point with Bader charges (80 atoms, 72 k-points, spin-polarised): 3.7 min on 16 vCPUs (AMD EPYC)."]}}